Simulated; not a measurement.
{"formula": "CrMnCuAu", "space_group": "I-4m2", "property": "magnetocrystalline anisotropy and orbital moments", "method": {"name": "r²SCAN with spin–orbit coupling, in the projected form, by second variation, summed by tetrahedra", "program": "dft", "known_error": "On 20 ferromagnetic metals in our tests, given their measured structures and orders, it had the measured easy direction for 16 and the anisotropy constant within a factor of two for 10, but another order can reverse its sign. r²SCAN has no unique form for spins that can tilt. On 60 random magnets with small cells, in the DFT code but with smearing, older PAW data and coarser k-meshes, the spin–orbit part in its multicollinear form, which we trust less, differed from the projected form's by a median of 21%, and had the other sign for 6. In the projected form, second variation came within 10% of self-consistent runs for 56 of the 58 of those that had both."}, "notes": ["In the calculated order, spins are opposed in all of the Cr–Mn pairs at 2.74 Å and in none of the Cr–Cr pairs at 3.87 Å. The real crystal's pattern can be another.", "With so heavy an element, second variation can be a third off a self-consistent result.", "The anisotropy is for 0 K, and includes the dipolar energy. We haven't tested the orbital moments against measurements.", "The remaining notes are on the crystal's structure and ground state.", "r²SCAN puts the magnetic metals Cr, Fe and Co too low in energy beside many of their compounds, so one that has been made can seem unstable, most of all where that element is among its competing phases.", "r²SCAN can give a metal moments that are too large, or that the real one lacks, and can choose the wrong order."], "values": {"anisotropy_constant_MJ_per_m3": 2.99, "anisotropy_energy_meV_per_magnetic_atom": 0.54, "easy_axis": "c", "direction_is_clear_of_the_k_point_error": true, "orbital_moments_μB": {"spins along c": {"Cr": -0.035, "Mn": 0.009}, "spins along a": {"Cr": -0.014, "Mn": 0.006}}}, "structure": {"cell": {"a": 3.873, "c": 7.759}, "sites": [["Cr", "2a", 0, 0, 0], ["Mn", "2c", 0, 0.5, 0.25], ["Cu", "2d", 0, 0.5, 0.75], ["Au", "2b", 0, 0, 0.5]], "relaxed_in": "r²SCAN", "starting_structure": "a calculated one from the Alexandria database"}, "ground_state": {"method": "r²SCAN", "program": "dft", "energy_above_hull_meV_per_atom": 39, "magnetic_order": "ferrimagnetic"}, "notes_on_the_results": {"notes": ["Spin–orbit coupling is added to the collinear state by second variation. In r²SCAN the spin moments within atomic spheres are Cr −3.53, Mn 3.94 μB. The magnetic atoms are taken to be those of Cr and Mn.", "The easy axis is c. Spins at right angles to it, along a, cost 0.54 meV per magnetic atom more, so K = 2.99 MJ/m³, to within about 0.16 from the k-points and how they are summed.", "In meV per magnetic atom, the energy along a less that along c is made of +0.60 from spin–orbit coupling in second variation with smearing, +0.01 from removing the smearing and −0.06 from the dipolar fields between the atoms (without a sample's shape). Half the change in each element's spin–orbit energy is Cr −0.03, Mn +0.03, Cu −0.01, Au +0.74. That splits what two elements cause together equally between them, and would add up to the first part if second order were exact.", "Orbital moments are means over a site's atoms, projected on orthogonalised (Löwdin) atomic orbitals, in second variation, and positive where parallel to the atom's spin.", "The dipolar part is summed over the spin density of the run without spin–orbit coupling. It leaves out each atom's field on itself, taking an atom to be all the points that lie nearest to it.", "In its projected form, r²SCAN sees the spin density only along the direction that is being tested, so a tilt of the spins away from that direction has no exchange field.", "The finest k-mesh has 23,328 points. The directions' energies are summed on it by tetrahedra, which have no smearing but converge more slowly with the k-mesh. The density, the spin and orbital moments and the elements' shares have a Gaussian smearing of 0.1 eV. The PAW data and the cutoff, of 528 eV, are the defaults of the DFT code."]}, "run_times": {"this_property": ["r²SCAN single point (4 atoms, 864 k-points, spin-polarised): 19 s on 4 vCPUs (Intel Xeon).", "NumPy and SciPy, dipolar sum over the spin density: 2 s on 4 vCPUs (Intel Xeon).", "r²SCAN single point with force-theorem magnetic anisotropy, continued from the converged state, 2 runs (4 atoms, 864 k-points, spin-polarised): 2.4 min (6,912-point k-mesh for the non-self-consistent bands) and 5.7 min (23,328-point k-mesh for the non-self-consistent bands) on 4 vCPUs (Intel Xeon).", "Together these used 34 vCPU-minutes."]}}